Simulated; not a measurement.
{"series": "P in place of Ni at the interfaces of NiSi2 (fluorite)", "what_changes": "the other material or the faces that meet", "about": "These values are gathered from the members' own records, and the series may have further members that aren't given here. A pair of members is compared in the methods that have both. The methods disagree on it if two put it in opposite orders, each by more than any stated margin, and it's otherwise too close to tell if one is within that margin. Signs are counted likewise. A percentage is null where the mean size is within the margin. Agreement between methods doesn't show that they're right.", "quantities": [{"quantity": "segregation energy, in eV: the guest's lowest form at the interface less its lowest in the bulk, so negative where it's bound", "methods_and_checks": ["r²SCAN relaxations, from a learned potential's search, with the other methods as single points on those structures, scaled to their own lattices. They're at 0 K, with one guest in a small periodic cell. A guest is kept to its named sort of site, in the bulk too, though it may prefer another. In our tests on 6 cases at interfaces, twice the area moved the lowest segregation energy by 0.04 eV on average (8% of the mean size, and at most 0.11 eV), and the change in the work of separation by 0.07 eV on average (8% of the mean size, and at most 0.18 eV). Harder searches on other potentials found a form over 0.05 eV lower, in the bulk or at the interface, in none of 20 random cases, and on the faces in 4 of 20. None of those tests had a compound wire or SiO2. Too few measurements could be compared to pass or fail our segregation energies at interfaces. Against the only one, a loosely measured enthalpy at Al's interface with Al₂O₃, r²SCAN bound the guest too weakly, by 57% of the measured size."], "members": [{"member": "metastable form of the coincidence interface of Si-terminated NiSi2(111) with N-terminated TiN(111)", "note": "The clean interface is only metastable. ", "r²SCAN": -2.85, "PBEsol": -2.52, "RPBE": -2.4}, {"member": "coincidence interface of Si-terminated NiSi2(111) with Si-terminated 3C-SiC(111)", "r²SCAN": -1.15, "PBEsol": -0.83, "RPBE": -1.0}, {"member": "coincidence interface of Si-terminated NiSi2(111) with N-terminated TiN(111)", "note": "The clean interface already has Si on a site of the crystal's Ni (1.7 Å from the plane) and Ni on a site of the crystal's Si (4.1 Å from the plane). Sites here are named by their atoms in the clean cell. So a guest or vacancy in such an atom's place is really on the other sublattice, and its binding includes that antisite's removal, while the other element in its place restores the crystal's order.", "r²SCAN": -2.57, "PBEsol": -2.26, "RPBE": -2.2}, {"member": "coincidence interface of Si-terminated NiSi2(111) with Ti-terminated TiN(111)", "r²SCAN": -1.73, "PBEsol": -1.61, "RPBE": -1.5}, {"member": "coincidence interface of Si-terminated NiSi2(111) with Ta-terminated WC-type TaN(0001)", "r²SCAN": -1.58, "PBEsol": -1.46, "RPBE": -1.43}, {"member": "coincidence interface of Si-terminated NiSi2(111) with O-terminated α-quartz SiO2(0001)", "note": "A form that counts at the interface moves three or more of the host's atoms by over 0.6 Å in this narrow cell, so its energy may depend on the coverage. The clean interface already has Ni on a site of the crystal's Si (4.9 Å from the plane). Sites here are named by their atoms in the clean cell. So a guest or vacancy in such an atom's place is really on the other sublattice, and its binding includes that antisite's removal, while the other element in its place restores the crystal's order.", "r²SCAN": -2.57, "PBEsol": -1.99, "RPBE": -1.91}], "agreement": {"margin": 0.05, "all methods": {"on_each_member's_sign": {"agree": 6, "disagree": 0}, "on_each_pair's_order": {"agree": 14, "disagree": 0, "too_close_to_tell": 1}}, "PBEsol against r²SCAN": {"on_each_member's_sign": {"agree": 6, "disagree": 0}, "on_each_pair's_order": {"agree": 14, "disagree": 0, "too_close_to_tell": 1}, "mean_difference": 0.297, "mean_absolute_difference_as_percent_of_the_mean_size": 14.3, "mean_absolute_difference_in_changes_between_members_as_percent_of_their_mean_size": 23.9}, "RPBE against r²SCAN": {"on_each_member's_sign": {"agree": 6, "disagree": 0}, "on_each_pair's_order": {"agree": 14, "disagree": 0, "too_close_to_tell": 1}, "mean_difference": 0.335, "mean_absolute_difference_as_percent_of_the_mean_size": 16.1, "mean_absolute_difference_in_changes_between_members_as_percent_of_their_mean_size": 29.2}}}]}